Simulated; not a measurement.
{"step": "(Cp)* → cyclo[CCHCHCHCH]* + H*", "abbreviations": {"Cp": "cyclopentadienyl, C5H5"}, "face": "C54-TiSi₂(131)", "about": "Part of a network of reactions for the thermal atomic layer deposition of TiSi2 on itself. The slab was cut from the crystal at rev-vdW-DF2's lattice (a = 4.805, b = 8.267, c = 8.541 Å), and is 7.5 Å thick, with its lowest 50% of atoms held and Si and Ti outermost. In rev-vdW-DF2 its surface energy is 10% above that of the lowest face that was tried, (111), at chemical potentials midway between those of the film's equilibria with its two neighbouring solids. In rev-vdW-DF2's tests of this slab with Cl, CO and an adatom, a finer k-mesh than the energies' moved an energy of adsorption by up to 0.01 eV (0.8%), a wider cell (where the site was the same) by 0.008 eV (0.5%), and more held layers by 0.01 eV (0.7%), where the percentages are of those energies' mean size. By rev-vdW-DF2's static energies this ending would take up more Si even at the film's Si-poor limit, so a lone fragment here binds to a face that would probably be partly covered. The film is taken to be this form of the crystal, though it may grow in another, or be amorphous.", "method": "Plane-wave PAW DFT in our DFT code. rev-vdW-DF2 made the structures and vibrations, from starts that learned potentials proposed, and r²SCAN+rVV10, optB88-vdW and RPBE are single points on those structures. optB88-vdW is close kin to rev-vdW-DF2, so their agreement shows little, and RPBE has no dispersion, so it binds large fragments too weakly. A star marks what is adsorbed. Each fragment is alone in its cell on a clean face, where a film that grows is crowded and rough. Energies are electronic, with no zero-point energy unless they say so. The slab is Ti24Si48, with its lowest 36 atoms held, in a cell of 1.11 nm² by 25 Å, with a dipole correction. Its k-mesh is 2×2 shifted for structures and 3×3 shifted for energies, which are extrapolated from a Gaussian smearing of 0.2 eV. Each energy had a search for lower electronic states. rev-vdW-DF2's also tested for a magnet, and the other methods have spin only where it found one. Wavenumbers are with the slab held still, so by the reduced mass the stretch of a bond to one of its atoms is too low, by up to about half where that atom is much the lighter. Reactants and products are each at their lowest found, and apart, from runs that aren't among those timed here. Atoms count as bonded within 1.22 times the sum of their covalent radii plus 0.1 Å, and hollows of different stacking aren't told apart.", "search": "The learned potential PET-MAD began 18 scans and 40 guesses with the bonds half made, and refined the lowest, which it also tried at 24 other places. Another learned potential climbed from 32 copies of the lowest tops. DFT tried 3 of the lowest paths, and a lower one may exist. Moves between sites and conformers are taken to be faster than the step. One calculator jumped between all these structures, which is the likely cause of any warning on its trajectory's energy.", "known_errors": ["Against 15 barriers of small molecules on Ru, Rh, Ir and NiAl, derived from measurements (three are those of functionals that match molecular beams, one of them RPBE), the mean absolute error was 0.41 eV (46% of the mean size) in rev-vdW-DF2, 0.50 (55%) in r²SCAN+rVV10, 0.35 (39%) in optB88-vdW and 0.16 (18%) in RPBE. On average rev-vdW-DF2 put the 7 from the gas 0.56 eV (77%) too low, the 5 splittings on the surface 0.29 eV (31%) too low and the 3 recombinations 0.28 eV (22%) too high. In rev-vdW-DF2, 29 differences between them of over 0.2 eV (0.87 on average) were 58% off, and 86% had the right sign. So rev-vdW-DF2 missed our pass mark (0.2 eV and 25%, with differences under 50% off and 85% right in sign). RPBE met it. Trends between faces are barely tested. No measured case had a halogen, a precursor or a large ligand, or was on Mo or a silicide.", "A random 162 steps were searched again on PET-MAD alone, about three times as hard and from another seed. In rev-vdW-DF2 its top was over 0.1 eV lower (about 14% of a typical barrier) in 24, and that much higher in 11. Only 10 of the lower ones were converged saddles that lead to the products, and those were at most 0.5 eV lower.", "As a test of the program alone, VASP made r²SCAN+rVV10 single points on the same structures for 1099 steps of smaller fragments without spin. Its barriers differed from our DFT code's by a mean 0.004 eV (0.6% of their mean size), and by at most 0.03."], "outcome": "The top is a saddle that was converged on DFT's forces, with a negative curvature along its mode. DFT relaxations from its two sides gave the structures before and after it. Those could stop at 0.05 eV/Å, so either may be a shelf and no true minimum.", "top_above_the_reactants_eV": {"rev-vdW-DF2": 1.44, "r²SCAN+rVV10": 1.53, "optB88-vdW": 1.53, "RPBE": 1.64, "range": "0.20 eV, 13% of their mean size (0.09 eV without RPBE)"}, "reaction_energy_eV": {"rev-vdW-DF2": 0.13, "r²SCAN+rVV10": 0.13, "optB88-vdW": 0.15, "RPBE": 0.32, "range": "0.19 eV, 104% of their mean size (0.02 eV without RPBE)", "signs": "agree"}, "rates": {"about": "By transition-state theory, at kT/h over the highest in free energy of the top and the two sides, with no tunnelling, diffusion or count of equivalent paths. Where two fragments meet, a constant is per site, and is to be multiplied by both coverages. The adsorbate's atoms vibrate harmonically on a rigid slab, with imaginary modes and those under 50 cm⁻¹ raised to that, which understates the entropy of what is loosely bound.", "°C": [200, 300, 400], "forward": {"rev-vdW-DF2_zero_point_change_to_the_top_eV": -0.18, "rev-vdW-DF2_prefactor_over_the_top_at_300_°C_per_s": "2.0e+12", "log10_rate_constant_per_s": {"rev-vdW-DF2": [-1.1, 1.2, 2.9], "r²SCAN+rVV10": [-2.1, 0.5, 2.3], "optB88-vdW": [-2.1, 0.4, 2.3], "RPBE": [-3.3, -0.5, 1.4], "range": [2.2, 1.7, 1.5], "range_without_RPBE": [1.0, 0.8, 0.6]}}, "backward": {"rev-vdW-DF2_zero_point_change_to_the_top_eV": -0.05, "rev-vdW-DF2_prefactor_over_the_top_at_300_°C_per_s": "1.2e+13", "log10_rate_constant_per_s": {"rev-vdW-DF2": [-0.4, 2.0, 3.7], "r²SCAN+rVV10": [-1.3, 1.2, 3.0], "optB88-vdW": [-1.1, 1.4, 3.2], "RPBE": [-0.5, 1.9, 3.6], "range": [0.9, 0.8, 0.7], "range_without_RPBE": [0.9, 0.8, 0.7]}}}, "in_rev-vdW-DF2": {"apart": {"(Cp)*": "C to 1 Ti (×5)", "cyclo[CCHCHCHCH]*": "C to 1 Si and 1 Ti; C to 1 Ti (×4)", "H*": "H to 2 Ti"}, "along_the_path": {"before": {"eV_against_the_top_on_the_structures_mesh": -1.44, "parting_C1–H2_Å": 1.09, "bonded": "C to 1 Ti (×5)"}, "top": {"eV_against_the_top_on_the_structures_mesh": 0.0, "parting_C1–H2_Å": 1.67, "bonded": "C to 2 Ti; H to 1 Si and 1 Ti; C to 1 Ti (×4)"}, "after": {"eV_against_the_top_on_the_structures_mesh": -0.27, "parting_C1–H2_Å": 2.46, "bonded": "C to 2 Ti; H to 1 Si and 1 Ti; C to 1 Ti (×4)"}}, "at_the_top": {"bonds_to_the_slab_Å": {"C1–Ti(s)": [2.25, 2.36], "H2–Si(s)": [1.84], "H2–Ti(s)": [1.87], "C3–Ti(s)": [2.34], "C5–Ti(s)": [2.43], "C7–Ti(s)": [2.44], "C9–Ti(s)": [2.37]}, "own_bonds_Å": {"C1–C3": 1.44, "C3–C5": 1.42, "C5–C7": 1.42, "C1–C9": 1.45, "C7–C9": 1.42}, "bader_charge_e": -1.06, "bader_charges_e": {"C1": -0.42, "C3": -0.16, "C5": -0.14, "C7": -0.13, "C9": -0.15}, "work_function_eV": {"clean": 4.38, "with_it": 4.26}, "d_band_centre_of_the_bonded_atoms_when_clean_eV": 1.09, "largest_move_of_a_slab_atom_Å": 0.27, "wavenumbers_cm-1": "940i 119 156 182 242 310 342 585 613 771 786 797 810 827 849 873 989 1026 1044 1101 1155 1268 1319 1364 1390 1393 3072 3082 3124 3137", "structure_Å": "C1 0.00 0.00 1.58; H2 -0.41 -1.56 1.13; C3 -1.31 0.51 1.90; H4 -2.24 -0.04 1.80; C5 -1.21 1.83 2.41; H6 -2.03 2.46 2.72; C7 0.17 2.15 2.50; H8 0.59 3.09 2.87; C9 0.90 1.02 2.06; H10 1.99 0.94 2.12; Ti(s) 0.54 -1.14 -0.42; Ti(s) -0.32 1.70 0.15; Si(s) -1.59 -2.47 0.05"}}, "run_times": ["a search for a fragment's poses with the learned potential PET-MAD (82 atoms): 451 s on 16 vCPUs (AMD EPYC).", "a search for a step's saddles with the learned potential PET-MAD (82 atoms): 1,420 s on 16 vCPUs (Intel Xeon).", "rev-vdW-DF2 search for a saddle and its ends in our DFT code, with the learned potential PET-MAD choosing the steps, 2 runs (82 atoms): 329 to 771 s each on 16 vCPUs (AMD EPYC, Intel Xeon).", "rev-vdW-DF2 relaxation of a slab in our DFT code (72 atoms): 31 s on 16 vCPUs (AMD EPYC).", "rev-vdW-DF2 single point on a slab in our DFT code, with a search for lower electronic states, 3 runs (72 to 82 atoms): 14 to 346 s each on 16 vCPUs (AMD EPYC, Intel Xeon).", "r²SCAN+rVV10 single point on a slab in our DFT code, with a search for lower electronic states, 2 runs (72 to 82 atoms): 104 to 212 s each on 16 vCPUs (AMD EPYC, Intel Xeon).", "optB88-vdW single point on a slab in our DFT code, with a search for lower electronic states, 2 runs (72 to 82 atoms): 31 to 111 s each on 16 vCPUs (AMD EPYC, Intel Xeon).", "RPBE single point on a slab in our DFT code, with a search for lower electronic states, 2 runs (72 to 82 atoms): 29 to 40 s each on 16 vCPUs (AMD EPYC, Intel Xeon).", "searches for saddles and their ends with a learned potential, and not DFT (82 atoms): 19 s on one shared H100.", "rev-vdW-DF2 force constants of an adsorbate by finite differences in our DFT code, 2 runs (82 atoms): 320 to 759 s each on 16 vCPUs (AMD EPYC, Intel Xeon)."]}